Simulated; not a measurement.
{"formula": "GaNbF6", "space_group": "P312", "property": "surface energy and band edges", "of": {"face": "(1 0 -1 1)", "terminations": ["F, with F at 1.05 Å and F at 1.38 Å beneath it as cut", "F, with F at 1.05 Å and Ga at 1.14 Å beneath it as cut"]}, "method": {"name": "r²SCAN on a slab", "program": "dft"}, "notes": ["The cut parts a slightly buckled plane of atoms, and a face that ends in the whole plane can have very different values.", "The cut breaks 7.6 Ga–F (2.60 Å) bonds per nm², for the two new faces together.", "The slab's two sides differ, so its energy and stress are their means, and any pair of numbers is in the order of the terminations.", "The slab is bare and stoichiometric. A learned potential (PET-OMat) chose its cut.", "The remaining notes are on the crystal's structure and ground state.", "The gap of a halide in r²SCAN is typically 25 to 35% too narrow, by our tests."], "caution": "Some of these results are doubtful; see the notes after them.", "values": {"mean_surface_energy_J_per_m2": null, "ionisation_energy_eV": null, "electron_affinity_eV": null}, "structure": {"cell": {"a": 5.3, "c": 5.81}, "sites": [["Ga", "1a", 0, 0, 0], ["Nb", "1d", "1/3", "2/3", 0.5], ["F", "6l", 0.0415, 0.3747, 0.3079]], "relaxed_in": "r²SCAN", "starting_structure": "a calculated one from the Alexandria database", "slab": {"atoms": 40, "thickness_A": 18.0, "surface_cell": {"a": 5.3, "b": 7.86, "gamma": 70.3}}}, "ground_state": {"method": "r²SCAN", "program": "dft", "energy_above_hull_meV_per_atom": 75, "magnetic_order": "none"}, "notes_on_the_results": {"notes": ["As cut, the slab seems to have an electric field inside, from a polar cut or from charge that passes between its sides, and it wasn't relaxed. Another termination of this face needn't have one. Such a field tilts a slab's levels, and makes its energy depend on its thickness. So its figures are unreliable, and none is given as a value."], "on_the_method": {"known_error": "None applies, since it gives no value."}}, "run_times": {"this_property": ["The learned potential PET-OMat, first guess at the structure, which DFT may not use (8 atoms): 14 s on 4 vCPUs (AMD EPYC).", "The learned potential PET-OMat, screening and relaxations of candidate slabs, 4 runs (at most 128 atoms): from 95 s (1 face) to 7.7 min (13 faces) on 16 vCPUs (AMD EPYC), summing to 14 min.", "r²SCAN relaxation in a fixed cell, 4 runs (cell with vacuum): from 28 s (32 atoms, 6 k-points, 9 steps) to 3.0 min (48 atoms, 6 k-points, 16 steps) on 16 vCPUs (Intel Xeon), summing to 5.4 min.", "r²SCAN single point, 5 runs (cell with vacuum): from 19 s (48 atoms, 9 k-points) to 42 s (40 atoms, 12 k-points) on 16 vCPUs (Intel Xeon), summing to 2.4 min.", "r²SCAN single point, 4 runs: from 13 s (8 atoms, 117 k-points) to 23 s (16 atoms, 60 k-points) on 4 vCPUs (Intel Xeon), summing to 73 s.", "r²SCAN single point with band energies (48 atoms, 12 k-points, bands at 18 k-points, cell with vacuum): 51 s on 16 vCPUs (Intel Xeon).", "r²SCAN single point with band energies (8 atoms, 4×4×4 k-mesh, bands at 1 k-point): 12 s on 4 vCPUs (Intel Xeon).", "HSE06 single point with band energies (8 atoms, 4×4×4 k-mesh, bands at 2 k-points): 23 s on 16 vCPUs (AMD EPYC).", "Together these used 6.2 vCPU-hours.", "These runs were for 4 cuts of its faces together."]}}